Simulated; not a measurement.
{"formula": "SnAs", "space_group": "Fm-3m", "property": "electron–phonon coupling and superconductivity", "method": {"name": "Harmonic phonons and their coupling to the electrons by linear response in PBEsol, with spin–orbit coupling, and then the isotropic Eliashberg equations, with an assumed μ* of 0.13, the conventional value (arXiv:cond-mat/9604124), which we take at the phonons' root mean square energy", "program": "dft", "known_error": "In our tests on 11 heavy superconductors it gave 0.4 to 3.4 times the measured transition temperatures, and typically 0.8 times."}, "notes": ["The mesh of phonons stands for a supercell 16 Å wide. The electrons' smearing of 0.4 eV, with which the phonons were calculated, can hide a weak charge-density wave. For the sums over the Fermi surface, the phonons and their coupling were interpolated onto a much denser mesh.", "Our own script gets the gap at 0 K, which is Δ and not 2Δ, from the isotropic transition by Mitrović's fit, the coherence length from that gap, and the penetration depth from λ and the plasma energy, as means over directions for a crystal without defects.", "It's in PBEsol since we don't run r²SCAN's linear response with spin–orbit coupling.", "The remaining notes are on the crystal's structure and ground state.", "A real form can lie above another if it is made at high pressure or temperature. DFT can also misrank two forms, as r²SCAN puts rutile above anatase, and hcp Co above bcc."], "caution": "Some of these results are doubtful; see the notes after them.", "structure": {"cell": {"a": 5.75}, "sites": [["Sn", "4a", 0, 0, 0], ["As", "4b", 0.5, 0.5, 0.5]], "relaxed_in": "r²SCAN", "starting_structure": "a calculated one from the Materials Project"}, "values": {"electron_phonon_coupling_lambda": 0.47, "lambda_by_the_element_that_moves": {"Sn": 0.2, "As": 0.28}, "three_lowest_branches_share_of_lambda_percent": 32, "most_strongly_coupled_share_of_the_zone_that_gives_half_of_lambda_percent": 40, "superconducting_temperature_K": 0.79, "superconducting_temperature_at_other_mu_star_K": {"0.10": 1.4, "0.16": 0.36}, "superconducting_temperature_anisotropic_K": 0.79, "superconducting_temperature_by_mcmillans_formula_K": 0.88, "superconducting_temperature_by_allen_and_dynes_formula_K": 0.89, "superconducting_gap_meV": 0.12, "london_penetration_depth_nm": 27, "coherence_length_nm": 1800, "sommerfeld_coefficient_with_phonon_enhancement_mJ_per_K2_per_mol_of_formula_units": 2.2, "states_of_both_spins_at_fermi_level_per_eV_per_atom": 0.32, "plasma_energy_eV": 8.9, "root_mean_square_fermi_speed_1e6_m_per_s": 1.48, "coupling_weighted_logarithmic_mean_phonon_energy_meV": 14, "coupling_weighted_root_mean_square_phonon_energy_meV": 15, "lambda_times_mean_square_phonon_energy_meV2": 100, "phonon_energy_below_which_half_of_lambda_lies_meV": 16, "highest_phonon_energy_meV": 20}, "measured": ["The measured electron–phonon coupling is 0.66, by McMillan's formula from the critical temperature, from the heat capacity, on a single crystal (Srivastava et al., arXiv:2512.17282, 2025).", "The measured superconducting critical temperature is about 3.6 K, from the resistivity, on a crystal (Bezotosnyi et al., arXiv:1910.07426, 2019).", "The measured Sommerfeld coefficient is 2.18 mJ/K² per mole of formula units (quoted by Liu et al., arXiv:1808.08500, 2018).", "Another published value of the Sommerfeld coefficient is 2.67 mJ/K² per mole of formula units, from 0.4 to 6 K, by thermal relaxation calorimetry, on a crystal (Bezotosnyi et al., arXiv:1910.07426, 2019).", "The coupling isn't measured directly. It is fitted to a tunnelling spectrum, or worked out from the critical temperature with an assumed Coulomb repulsion.", "A measured coefficient includes the enhancement of the electrons' mass by phonons and by spin fluctuations.", "Measured: Sommerfeld coefficient 1.09 mJ/(K² mol of atoms).", "Measured: Sommerfeld coefficient 1.33 mJ/(K² mol of atoms) (from 0.4 to 6 K, by thermal relaxation calorimetry, on a crystal).", "Measured: electron–phonon coupling constant 0.66 (single crystal, by McMillan's formula, inverted McMillan equation from Tc and calorimetric Debye temperature).", "Measured: electron–phonon coupling constant 0.7 (NaCl-type (rock salt), by McMillan's formula, heat capacity with McMillan formula).", "Measured: superconducting temperature 3.5 K (NaCl structure)."], "ground_state": {"method": "r²SCAN", "program": "dft", "energy_above_hull_meV_per_atom": 29, "magnetic_order": "none"}, "notes_on_the_results": {"notes": ["The values aren't for the structure given, but for the one to which it relaxes again in PBEsol without spin–orbit coupling, where its volume is 1.9% smaller.", "The anisotropic transition temperature is from equations that let the gap vary over the Fermi surface, and follow the density of states away from the Fermi level. At a quarter of that temperature, the middle 90% of the states at the Fermi level have gaps of 0.102 to 0.130 meV, a spread of 23% of their mean. With a transition under 1 K, that spread is unsure, and isn't among the values.", "With an eighth of the points on the mesh for the Fermi surface, λ comes out within 1%, and the transition within 0.1 K. The full mesh's density of states is within 3% of the converged one. The phonons' own mesh wasn't refined.", "The remaining notes are on the crystal's structure and ground state.", "The crystal lies 29 meV per atom above another structure of this formula, one built by analogy with a form of GeAs, in space group C2/m."]}, "run_times": {"this_property": ["PBEsol single point (2 atoms, 6×6×6 k-mesh): 3 s on 4 vCPUs (AMD EPYC 9R45).", "PBEsol relaxation, 2 runs (2 atoms): 3 s (12×12×12 k-mesh, 5 steps) and 4 s (17×17×17 k-mesh, 4 steps) on 4 vCPUs (AMD EPYC 9R45).", "PBEsol+SOC DFPT electron–phonon coupling with its ground state, Boltzmann resistivity and Eliashberg equations (2 atoms, 12×12×12 k-mesh, 4×4×4 q-mesh, 30×30×30 fine k- and q-mesh): 4.4 min on 60 vCPUs (Intel Xeon).", "Together these used 4.4 vCPU-hours."]}}